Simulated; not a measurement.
{"formula": "Ba2YHO3", "space_group": "P4/nmm", "property": "point defect", "of": {"defect": "O vacancy", "site": ["O", "2c", 0.25, 0.25, 0.9204]}, "method": {"name": "DD-RSH-CAM supercell at one k-point, with the atoms held where r²SCAN left them after a search in PBEsol, and corrected for its size", "program": "VASP 6.6.1, with our DFT code for the band gap and the permittivities, and pydefect 0.10.1 for the correction", "known_error": "Seven anion vacancies' levels were 0.2 eV from measured ones on average."}, "notes": ["Charges from +2 to −2 were calculated, in a supercell of 70 atoms whose images lie 9.8 Å apart. There, at one mean-value k-point, away from Γ, VASP relaxed 14 defect structures with PBEsol, and then, with r²SCAN, the best at each charge that the defect held. A relaxation stops, often at its first step in the second functional, once it is predicted to gain under 4 meV more in the first or 8 meV in the second, and that gain is counted. One that runs out of steps may have up to 50 meV left. The size correction (after Kumagai and Oba) uses a static permittivity taken as 13 to over 200 by axis. In our DFT code's perturbation theory with r²SCAN a polar vibration is too near zero in frequency to fix the permittivity, and that vibration is taken as real and very soft. Of two sites it is on the one that is lowest at a charge of +2, by 0.41 eV in PBEsol. Its other charges were started only there, and on another site its levels may differ.", "The remaining notes are on the crystal's structure and ground state.", "The gap in r²SCAN is typically 20 to 30% too narrow, by our tests."], "caution": "Some of these results are doubtful; see the notes after them.", "values": {"host_band_gap_eV": 5.81, "stable_charges": [2, 1, 0, -1, -2], "transition_levels": [{"charges": "+2/+1", "above_valence_band_eV": 3.62, "below_conduction_band_eV": 2.18}, {"charges": "+1/0", "above_valence_band_eV": 4.32, "below_conduction_band_eV": 1.49}, {"charges": "0/-1", "above_valence_band_eV": 5.3, "below_conduction_band_eV": 0.5}, {"charges": "-1/-2", "above_valence_band_eV": 5.35, "below_conduction_band_eV": 0.45}]}, "structure": {"origin_choice": 2, "cell": {"a": 4.371, "c": 13.874}, "sites": [["Ba", "2c", 0.25, 0.25, 0.1004], ["Ba", "2c", 0.25, 0.25, 0.375], ["Y", "2c", 0.25, 0.25, 0.7638], ["O", "2c", 0.25, 0.25, 0.9204], ["O", "4f", 0.75, 0.25, 0.2599], ["H", "2c", 0.25, 0.25, 0.5781]], "relaxed_in": "r²SCAN", "starting_structure": "a guess, made by putting other elements into another crystal's structure, and relaxing or resizing it with learned potentials"}, "ground_state": {"method": "r²SCAN", "program": "our DFT code", "energy_above_hull_meV_per_atom": 0, "magnetic_order": "none"}, "notes_on_the_results": {"notes": ["VASP then ran DD-RSH-CAM on five of the defect's structures and on the perfect cell, with the atoms held. Those are the states that were stable in r²SCAN or might become so, and the hybrid hasn't tested any other charge. The valence-band top is the perfect cell's highest level, moved by r²SCAN's step from its k-point to the true top, and the gap of 5.8 eV is DD-RSH-CAM's by our DFT code. DD-RSH-CAM's share of exact exchange falls from 100% at short range to 26% at long range, which is the inverse of the crystal's electronic permittivity, and is half way between at 0.4 Å.", "As the Fermi level rises through the gap, the defect's charge goes from +2 to +1, then 0, then −1, then −2. (+2/+1) lies 3.62 eV above the valence-band top and 2.18 eV below the conduction-band bottom. (+1/0) lies 4.32 eV above the valence-band top and 1.49 eV below the conduction-band bottom. (0/−1) lies 5.30 eV above the valence-band top and 0.50 eV below the conduction-band bottom. (−1/−2) lies 5.35 eV above the valence-band top and 0.45 eV below the conduction-band bottom.", "Counting from the valence-band top, the study from r²SCAN's energies, in HSE06's gap of 4.6 eV, has (+2/+1) at 2.90 eV; (+1/0) at 3.57 eV; (0/−1) at 4.39 eV; (−1/−2) at 4.50 eV. That puts (+2/+1) 1.68 eV, (+1/0) 1.02 eV, (0/−1) 0.19 eV and (−1/−2) 0.09 eV below HSE06's conduction-band bottom.", "At a charge of +2, its nearest Y (at first 2.17 Å away) moves about 0.3 Å outwards, and its nearest Ba (at first 2.50 Å away) moves about 0.15 Å outwards. At a charge of +1, with one unpaired electron and 43% of the atoms' spin on one Y, its nearest Y (at first 2.17 Å away) moves about 0.1 Å outwards, and its nearest Ba (at first 2.50 Å away) moves about 0.1 Å outwards. At a charge of 0, its nearest Y (at first 2.17 Å away) moves about 0.05 Å inwards, and its nearest Ba (at first 2.50 Å away) moves about 0.15 Å outwards. At a charge of −1, with one unpaired electron and 74% of the atoms' spin on six Ba, its nearest Y (at first 2.17 Å away) moves about 0.1 Å inwards, and its nearest Ba (at first 2.50 Å away) moves about 0.1 Å outwards. At a charge of −2, its nearest Y (at first 2.17 Å away) moves about 0.1 Å inwards, and its nearest Ba (at first 2.50 Å away) moves by under 0.05 Å on average.", "The charge −1 is stable by only 0.02 eV, which is within this method's error, so it may not be stable at all. In our tests on nine oxides of Zn, Cd or main-group metals, DD-RSH-CAM's gap was always wider than the measured one, by 0.7 eV on average. So this gap may be too wide, and levels may lie nearer one edge or both than is given."]}, "run_times": {"this_property": ["Our DFT code, r²SCAN DFPT permittivity and Born charges with their ground state (14 atoms, 32 k-points, further k-points of its own for the field's response): 11 s on 16 vCPUs (Intel Xeon).", "Our DFT code, RPA@r²SCAN dielectric matrix at one q-point with its ground state (14 atoms, 4 k-points, 1,106 empty bands, 150 eV screening cutoff): 16 s on 16 vCPUs (AMD EPYC).", "Our DFT code, DD-RSH-CAM single point (14 atoms, 18 k-points): 36 s on 16 vCPUs (Intel Xeon).", "Our DFT code, DD-RSH-CAM's screened stand-in single point with band energies (14 atoms, 18 k-points, bands at 3 k-points): 52 s on 16 vCPUs (Intel Xeon).", "Our DFT code, r²SCAN single point (14 atoms, 32 k-points): 7 s on 4 vCPUs (AMD EPYC).", "Our DFT code, HSE06 single point with band energies (14 atoms, 18 k-points, bands at 3 k-points): 34 s on 16 vCPUs (AMD EPYC).", "Our DFT code, r²SCAN single point with band energies (14 atoms, 147 k-points, bands at 4 k-points): 7 s on 4 vCPUs (AMD EPYC).", "Our DFT code, r²SCAN DFPT Γ-point phonons, permittivity and Born charges with their ground state (14 atoms, 32 k-points, further k-points of its own for the field's response): 20 s on 16 vCPUs (AMD EPYC).", "pydefect, finite-size charge corrections, 19 runs: 3 to 5 s each on 4 vCPUs (AMD EPYC), summing to 67 s.", "Its runs, timed or not, include those on the perfect crystal, and the semilocal search for the defect's structures."]}}